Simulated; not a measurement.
{"series": "Ni(acac)2* + H* → Ni(acac)* + Hacac* (Hacac is acetylacetone (enol), C5H8O2) (acac is acetylacetonate, C5H7O2) on NiAl(110)", "what_changes": "the layer that covers the face", "about": "These values are gathered from the members' own records, and the series may have further members that aren't given here. A pair of members is compared in the methods that have both. The methods disagree on it if two put it in opposite orders, each by more than any stated margin, and it's otherwise too close to tell if one is within that margin. Signs are counted likewise. A percentage is null where the mean size is within the margin. Agreement between methods doesn't show that they're right.", "quantities": [{"quantity": "the top above the reactants, in eV", "methods_and_checks": ["Plane-wave PAW DFT. rev-vdW-DF2 made the structures and vibrations, from starts that learned potentials proposed, and r²SCAN+rVV10, optB88-vdW and RPBE are single points on those structures. optB88-vdW is close kin to rev-vdW-DF2, so their agreement shows little. RPBE has no dispersion, so it binds large fragments too weakly, to the slab and to each other. A star marks what is adsorbed. Energies are electronic, with no zero-point energy unless they say so. PET-MAD ran with D3 dispersion. A covered cell keeps its whole layer, and no barrier to getting through that is counted. Against 15 barriers of small molecules on Ru, Rh, Ir and NiAl, derived from measurements (three are those of functionals that match molecular beams, one of them RPBE), the mean absolute error was 0.41 eV (46% of the mean size) in rev-vdW-DF2, 0.50 (55%) in r²SCAN+rVV10, 0.35 (39%) in optB88-vdW and 0.16 (18%) in RPBE. On average rev-vdW-DF2 put the 7 from the gas 0.56 eV (77%) too low, the 5 splittings on the surface 0.29 eV (31%) too low and the 3 recombinations 0.28 eV (22%) too high. In rev-vdW-DF2, 29 differences between them of over 0.2 eV (0.87 on average) were 58% off, and 86% had the right sign. So rev-vdW-DF2 missed our pass mark (0.2 eV and 25%, with differences under 50% off and 85% right in sign). RPBE met it. Trends between faces are barely tested. No measured case had a halogen, a precursor or a large ligand, or was on Mo or a silicide. That check is of clean faces. Among spectators only two values were checked, water's binding among O on Ru and CO's barrier to burning among O on Rh (with 0.44 of a layer, against the measured 0.5), and the mean absolute error was 0.18 eV (20% of the mean size) in rev-vdW-DF2, 0.33 (37%) in r²SCAN+rVV10, 0.18 (21%) in optB88-vdW and 0.27 (30%) in RPBE. These are too few for a pass."], "members": [{"member": "none", "note": "On the lowest proposed path DFT couldn't converge this step's saddle, so the barrier is only an estimate, which may be too high or too low.", "rev-vdW-DF2": 0.79, "r²SCAN+rVV10": 1.47, "optB88-vdW": 0.83, "RPBE": 1.06}, {"member": "H*, 18 in the cell, or 11.0 a nm²", "note": "On the lowest proposed path DFT couldn't converge this step's saddle, so the barrier is only an estimate, which may be too high or too low. Its own record lists doubts.", "r²SCAN+rVV10": 1.2, "optB88-vdW": 1.02, "RPBE": 1.01}]}]}